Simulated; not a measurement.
{"formula": "Ti3BrCl7", "space_group": "P1", "property": "electric field gradients and quadrupole couplings", "method": {"name": "r²SCAN+U+rVV10 (U = 1.4 eV on Ti)", "program": "dft", "known_error": "In our tests on 74 crystals, none a known magnet or with a U, 83 quadrupole couplings lay typically 10% from the measured ones, but small ones can be far off, and in four salts with nearly degenerate d orbitals Fe's Mössbauer splittings were mostly 1.6 to 3 times too large."}, "notes": ["The gradients are for atoms at rest. Vzz is the tensor's principal value of largest size. A coupling is the size of eQVzz/h, for the isotope's tabulated quadrupole moment Q (Stone, IAEA, INDC(NDS)-0833, 2021). A site's number counts its element's sites in the structure's order.", "The gradients are those of the magnetic state, whose order, uneven filling of the orbitals or slight distortion can give a site a gradient or an asymmetry that the structure's symmetry forbids. Where it makes a site's atoms differ, the largest is given. An NQR line leaves out the hyperfine field of that order, which would split it.", "The remaining notes are on the crystal's structure and ground state.", "In our tests on five chlorides and bromides, the gap in r²SCAN with a U was up to 1.5 eV too narrow.", "r²SCAN+U+rVV10 can choose the wrong magnetic order, or give one to a crystal that really has none.", "With a U, an order of the d orbitals can distort a crystal far more than it really does."], "caution": "The crystal's structure or ground state is in some doubt; see the notes after the results.", "structure": {"cell": {"a": 5.943, "b": 7.085, "c": 7.153, "alpha": 60.85, "beta": 89.98, "gamma": 89.83}, "sites": [["Ti", "1a", 0, 0, 0], ["Ti", "1a", 0.0005, 0.0129, 0.4933], ["Ti", "1a", 0.9984, 0.5266, 0.995], ["Br", "1a", 0.7266, 0.183, 0.1648], ["Cl", "1a", 0.221, 0.3402, 0.8498], ["Cl", "1a", 0.2234, 0.3449, 0.3261], ["Cl", "1a", 0.2288, 0.8502, 0.3348], ["Cl", "1a", 0.2527, 0.8467, 0.8204], ["Cl", "1a", 0.7598, 0.679, 0.1563], ["Cl", "1a", 0.7716, 0.6865, 0.6674], ["Cl", "1a", 0.773, 0.1636, 0.665]], "relaxed_in": "r²SCAN+U+rVV10 (U = 1.4 eV on Ti)", "starting_structure": "a calculated one from the Alexandria database"}, "values": {"sites": {"Ti1": {"Vzz_1e21_V_per_m2": -4.19, "asymmetry": 0.32, "isotope": "49Ti", "quadrupole_coupling_size_MHz": 25.0, "highest_NQR_line_MHz": 5.3}, "Ti2": {"Vzz_1e21_V_per_m2": 5.75, "asymmetry": 0.78, "isotope": "49Ti", "quadrupole_coupling_size_MHz": 34.3, "highest_NQR_line_MHz": 6.88}, "Ti3": {"Vzz_1e21_V_per_m2": 5.17, "asymmetry": 0.4, "isotope": "49Ti", "quadrupole_coupling_size_MHz": 30.9, "highest_NQR_line_MHz": 6.51}, "Br": {"Vzz_1e21_V_per_m2": 2.54, "asymmetry": 0.19, "isotope": "79Br", "quadrupole_coupling_size_MHz": 18.9, "highest_NQR_line_MHz": 9.52}, "Cl1": {"Vzz_1e21_V_per_m2": -7.72, "asymmetry": 0.46, "Vzz_axis": "at 89° to its shortest bond (to Ti)", "isotope": "35Cl", "quadrupole_coupling_size_MHz": 15.2, "highest_NQR_line_MHz": 7.89}, "Cl2": {"Vzz_1e21_V_per_m2": -7.15, "asymmetry": 0.61, "Vzz_axis": "at 89° to its shortest bond (to Ti)", "isotope": "35Cl", "quadrupole_coupling_size_MHz": 14.1, "highest_NQR_line_MHz": 7.48}, "Cl3": {"Vzz_1e21_V_per_m2": -7.74, "asymmetry": 0.41, "Vzz_axis": "at 89° to its shortest bond (to Ti)", "isotope": "35Cl", "quadrupole_coupling_size_MHz": 15.3, "highest_NQR_line_MHz": 7.85}, "Cl4": {"Vzz_1e21_V_per_m2": 1.37, "asymmetry": 0.75, "Vzz_axis": "at 51° to its shortest bond (to Ti)", "isotope": "35Cl", "quadrupole_coupling_size_MHz": 2.71, "highest_NQR_line_MHz": 1.47}, "Cl5": {"Vzz_1e21_V_per_m2": -7.6, "asymmetry": 0.2, "Vzz_axis": "at 89° to its shortest bond (to Ti)", "isotope": "35Cl", "quadrupole_coupling_size_MHz": 15.0, "highest_NQR_line_MHz": 7.56}, "Cl6": {"Vzz_1e21_V_per_m2": -7.21, "asymmetry": 0.38, "Vzz_axis": "at 88° to its shortest bond (to Ti)", "isotope": "35Cl", "quadrupole_coupling_size_MHz": 14.2, "highest_NQR_line_MHz": 7.3}, "Cl7": {"Vzz_1e21_V_per_m2": -8.01, "asymmetry": 0.29, "Vzz_axis": "at 88° to its shortest bond (to Ti)", "isotope": "35Cl", "quadrupole_coupling_size_MHz": 15.8, "highest_NQR_line_MHz": 8.02}}}, "ground_state": {"method": "r²SCAN+U+rVV10", "program": "dft", "energy_above_hull_meV_per_atom": 7, "magnetic_order": "antiferromagnetic"}, "notes_on_the_results": {"notes": ["By Löwdin's projections, Cl1's p orbital along the axis of Vzz holds 1.90 electrons, and the two across it 1.79 each on average; Cl3's p orbital along the axis of Vzz holds 1.89 electrons, and the two across it 1.78 each on average; Cl7's p orbital along the axis of Vzz holds 1.90 electrons, and the two across it 1.78 each on average. These counts move charge from anions to cations, so they compare only between sites with like neighbours, and to about 0.03 electron. In our tests an imbalance of under 0.2 electron followed the gradient poorly.", "The remaining notes are on the crystal's structure and ground state.", "The crystal's relaxation began in space group P3m1 with 11 atoms in the primitive cell, and didn't keep that symmetry.", "Against the structure on which the magnetic orders were first compared, the lowest one's relaxation strains the crystal by up to 1.1% and shifts atoms by up to 0.13 Å.", "The electrons with a U may settle in several states, and this is the lowest that a search found in this cell."]}, "run_times": {"this_property": ["r²SCAN+U+rVV10 single point with electric field gradients (22 atoms, 80 k-points, spin-polarised): 83 s on 16 vCPUs (Intel Xeon).", "r²SCAN+U+rVV10 single point (22 atoms, 80 k-points, spin-polarised): 85 s on 16 vCPUs (Intel Xeon).", "Together these used 45 vCPU-minutes."]}}